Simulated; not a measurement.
{"formula": "Na2ThPuF8", "space_group": "I-4m2", "property": "relaxed structure and formation energy", "method": {"name": "r²SCAN", "program": "dft", "known_error": "On compounds of Pa to Cm in our tests, with or without rVV10, it missed over 50 measured formation enthalpies by 0.07 to 0.08 eV per atom and 147 volumes by 2.2% on average."}, "notes": ["A learned potential took the relaxation's first steps, and DFT finished it. No distortion of lower symmetry was looked for, except any that an order of spins or orbitals brings, so the crystal may be unstable against one.", "The values with spin–orbit coupling rest on a further run, with no atom moved and the spins started along c. All the others leave it out. With Pa to Cm we haven't tested the coupling's effect on the formation energy against measurement, and it can differ much between functionals and between programs.", "The hull is built from a list of measured and predicted phases of these elements, in the same method. Most of those were relaxed by a learned potential and then loosely by DFT, which in a few left the potential's cell as it was.", "In our tests the cohesive energies of Th to Cm missed by up to 1 eV per atom.", "The density takes Pu's mass number as 244.", "A label such as Na1 counts that element's sites, in the structure's order.", "The formation energy is relative to bcc Na, fcc Th, distorted δ-Pu (not its usual form, antiferromagnetic in r²SCAN, unlike the real metal) and F₂ molecules.", "Our list of phases has no other structure of this formula, so none was compared.", "A partly filled 5f shell has several states in r²SCAN, and a calculation can end in one that is up to 0.1 eV per atom above the lowest, with another gap and another ranking of the magnetic orders. In our tests, r²SCAN's volumes for metals with moments on plutonium ran from 6% too small to 10% too large.", "The moments on plutonium are the spins alone, without the orbital moment, which opposes the spin and is usually as large or larger. The real moments on plutonium, and their order, may be quite different, and in many such metals they vanish. With five 5f electrons plutonium's real moment is about 1 μB at most, and with six it is zero, so a larger spin here doesn't mean a larger real moment.", "Thorium and plutonium have no stable isotopes, so this crystal is radioactive.", "Without a U, r²SCAN can turn an insulating oxide or halide with moments into a metal.", "r²SCAN can give a metal moments that are too large, or that the real one lacks, and can choose the wrong order."], "caution": "Some of these results are doubtful; see the notes after them.", "values": {"formation_energy_eV_per_atom": -3.766, "energy_above_hull_meV_per_atom": 44, "cohesive_energy_eV_per_atom": 5.3, "band_gap_eV": 0.0, "states_at_fermi_level_per_eV_per_atom": null, "unenhanced_sommerfeld_coefficient_mJ_per_K2_per_mol_of_atoms": null, "density_g_per_cm3": 6.27, "volume_Å3_per_atom": 14.87, "magnetic_order": "ferromagnetic", "kind_of_order_is_decided_in_this_method": false, "net_moment_μB_per_formula_unit": 6.0, "formation_energy_with_spin_orbit_eV_per_atom": -3.734, "band_gap_with_spin_orbit_eV": 0.0, "states_at_fermi_level_with_spin_orbit_per_eV_per_atom": null, "dimensions_of_bonding": 3, "is_polar": false, "nearest_neighbours_Å": {"Th–F": 2.35, "Na–F": 2.46, "Pu–F": 2.48}, "neighbours": {"Na1": "8 F at 2.46 Å [NaF₈ cube]", "Na2": "8 F at 2.46 Å [NaF₈ cube]", "Th": "8 F at 2.35 Å [ThF₈ cube]", "Pu": "8 F at 2.48 Å [PuF₈ cube]", "F": "1 Th at 2.35 Å, 2 Na at 2.46 Å and 1 Pu at 2.48 Å"}, "shortest_distances_of_other_pairs_Å": {"Na–Th": 3.97, "Na–Pu": 3.97, "Na–Na": 3.98, "Th–Pu": 3.98}, "lowest_mixture_of_other_formulas": [{"formula": "Na2ThF6", "space_group": "P321", "share_of_atoms": 0.75, "formation_energy_eV_per_atom": -3.836, "structure_is_from": "the Materials Project"}, {"formula": "PuF3", "space_group": "P6_3cm", "share_of_atoms": 0.222, "formation_energy_eV_per_atom": -4.194, "structure_is_by_analogy": true}, {"formula": "Pu", "space_group": "C2/m", "share_of_atoms": 0.028, "formation_energy_eV_per_atom": -0.025, "lies_below_the_elements_reference": true, "structure_is_from": "the Materials Project"}], "energy_above_that_mixture_meV_per_atom": 44}, "structure": {"cell": {"a": 5.621, "c": 11.299}, "sites": [["Na", "2a", 0, 0, 0], ["Na", "2c", 0, 0.5, 0.25], ["Th", "2b", 0, 0, 0.5], ["Pu", "2d", 0, 0.5, 0.75], ["F", "16j", 0.2399, 0.2437, 0.3799]], "relaxed_in": "r²SCAN", "before_relaxation": {"source": "a calculated one from the Alexandria database", "space_group": "I-4m2", "cell": {"a": 5.694, "c": 11.373}, "sites": [["Na", "2a", 0, 0, 0], ["Na", "2c", 0, 0.5, 0.25], ["Th", "2b", 0, 0, 0.5], ["Pu", "2d", 0, 0.5, 0.75], ["F", "16j", 0.2401, 0.2402, 0.3795]]}}, "notes_on_the_results": {"notes": ["Through its 8 F, each Na shares edges with 4 Na, 4 Th and 4 Pu. Through its 8 F, Th shares edges with 8 Na and 4 Pu. Through its 8 F, Pu shares edges with 8 Na and 4 Th.", "The magnetic order is undecided, since the lowest states are too close to rank with confidence.", "Any gap is under 0.05 eV, as the valence and conduction bands touch or nearly do. DFT can miss strong correlation in the 5f bands of plutonium, so the real states at the Fermi level may be quite different.", "With spin–orbit coupling it has no gap, as the valence and conduction bands, of both spins together, overlap by at least 0.13 eV. Without it there is none, as they overlap by at least 0.02 eV. The two overlaps come from different k-points, so a change in them needn't all be the coupling's.", "No value is given for the states at the Fermi level or the Sommerfeld coefficient, since the states vary too steeply with energy there for an average to describe them."]}, "run_times": {"relaxation_and_ground_state": ["The learned potential PET-OMat, first guess at the structure, which DFT may not use (12 atoms): 8 s on 4 vCPUs (AMD EPYC).", "r²SCAN single point, 8 runs (spin-polarised): from 36 s (12 atoms, 5×5×5 k-mesh, light settings) to 62 s (24 atoms, 72 k-points, light settings) on 4 vCPUs (Intel Xeon), summing to 5.8 min.", "r²SCAN single point, 4 runs (spin-polarised): from 15 s (24 atoms, 72 k-points, light settings) to 2.8 min (24 atoms, 300 k-points) on 16 vCPUs, summing to 4.5 min.", "r²SCAN relaxation (12 atoms, 200 k-points, spin-polarised, 5 steps): 28 s on 16 vCPUs (AMD EPYC).", "r²SCAN single point with band energies, 4 runs (12 atoms, 600 k-points, spin-polarised): from 30 s (bands at 114 k-points) to 3.1 min (bands at 392 k-points) on 16 vCPUs, summing to 5.6 min.", "r²SCAN single point with density of states (12 atoms, 5×5×5 k-mesh, 10×10×10 k-mesh for the density of states, spin-polarised): 20 s on 16 vCPUs (Intel Xeon).", "r²SCAN+SOC single point with density of states (12 atoms, 5×5×5 k-mesh, 10×10×10 k-mesh for the density of states): 2.4 min on 16 vCPUs (Intel Xeon).", "r²SCAN+SOC single point with band energies (12 atoms, 5×5×5 k-mesh, bands at 16 k-points): 90 s on 16 vCPUs (Intel Xeon).", "Together these used 4.4 vCPU-hours."]}}